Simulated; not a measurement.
{"series": "A radical breaks one of a surface atom's bonds (the etchant: H; the surface: Si₀.₅Ge₀.₅(100)-(2×1), with one Cl on each dimer atom; the site: 5; the atom's end groups at first: Cl; the atom that the radical attacks: the reacting one; the kind of bond: one to the solid; the earlier steps' gas: Cl₂)", "what_changes": "the number of earlier steps on that atom, and where an atom has unlike bonds the one that breaks", "about": "These values are gathered from the members' own records, and the series may have further members that aren't given here. A pair of members is compared in the methods that have both. The methods disagree on it if two put it in opposite orders, each by more than any stated margin, and it's otherwise too close to tell if one is within that margin. Signs are counted likewise. A percentage is null where the mean size is within the margin. Agreement between methods doesn't show that they're right.", "quantities": [{"quantity": "the largest rise on the whole way from the reactants to the products, any desorption included, in eV", "methods_and_checks": [{"for": ["0, (*Ge)(*Si)(*SiCl)GeCl, bond to *Ge (a back bond)", "0, (*Ge)(*Si)(*SiCl)GeCl, bond to *SiCl (a dimer bond)", "1, (*Ge)(*Si)GeCl₂, bond to *Ge (a back bond)", "1, (*Ge)(*Si)GeCl₂, bond to *Si (a back bond)"], "about": "Plane-wave PAW DFT on slabs in VASP 6.6.1, with no zero-point terms. A learned potential proposed the structures, r²SCAN+rVV10 converged them, and any other method is a single point on those. For five abstractions of H from silanes and germane by H or Br atoms in the gas, whose measured activation energies are 0.03 to 0.22 eV, r²SCAN+rVV10 and HSE06-D3(BJ) gave no barrier, and CCSD(T) on r²SCAN+rVV10's paths was 67% too low, so all missed our mark. The highest step of one atom's removal didn't predict the measured activation energies of eight whole etches of Si and SiO₂, and missed our mark. Three of those, all by halogens or their atoms, had a stage for which no path to a stable product was found, and the other five were off by 0.8 eV on average (about 80%). These checks, and any counts of repeated searches, are from calculations in our DFT code, another code. The quickest 26 of 28 steps that were searched afresh in both codes had the same sort of outcome, though in one a search found only a part of the path. Their r²SCAN+rVV10 barriers and other energies differed by a mean 0.018 eV (under 2%), and by at most 0.05 eV but for two reaction energies (0.13 and 0.28 eV), whose searches probably found different products. The other 2 weren't compared. RPBE has no dispersion term, so can put a state that dispersion binds, as it does a large adsorbed molecule, far too high. The methods' agreement is therefore also counted without it. A value “on a cluster” is a hybrid's on the slab, corrected to the named method on a cluster that is cut from it, and so isn't independent of that hybrid's."}, {"for": ["0, (*Ge)(*Si)(*SiCl)GeCl, bond to *Si (a back bond)", "2, (*Si)GeCl₃, bond to *Si (a back bond)"], "about": "Plane-wave PAW DFT on slabs in VASP 6.6.1, with no zero-point terms. A learned potential proposed the structures, r²SCAN+rVV10 converged them, and any other method is a single point on those. For five abstractions of H from silanes and germane by H or Br atoms in the gas, whose measured activation energies are 0.03 to 0.22 eV, r²SCAN+rVV10 and HSE06-D3(BJ) gave no barrier, and CCSD(T) on r²SCAN+rVV10's paths was 67% too low, so all missed our mark. The highest step of one atom's removal didn't predict the measured activation energies of eight whole etches of Si and SiO₂, and missed our mark. Three of those, all by halogens or their atoms, had a stage for which no path to a stable product was found, and the other five were off by 0.8 eV on average (about 80%). These checks, and any counts of repeated searches, are from calculations in our DFT code, another code. The quickest 26 of 28 steps that were searched afresh in both codes had the same sort of outcome, though in one a search found only a part of the path. Their r²SCAN+rVV10 barriers and other energies differed by a mean 0.018 eV (under 2%), and by at most 0.05 eV but for two reaction energies (0.13 and 0.28 eV), whose searches probably found different products. The other 2 weren't compared. RPBE has no dispersion term, so can put a state that dispersion binds, as it does a large adsorbed molecule, far too high. The methods' agreement is therefore also counted without it."}], "members": [{"member": "0, (*Ge)(*Si)(*SiCl)GeCl, bond to *Ge (a back bond)", "note": "No saddle was found. Its own record lists a doubt. Its path was found by leading the etchant in along one line, and a free one may react elsewhere first.", "r²SCAN+rVV10": 0.0}, {"member": "0, (*Ge)(*Si)(*SiCl)GeCl, bond to *Si (a back bond)", "note": "No path was found. A search for the etchant's first reaction there has a record of its own."}, {"member": "0, (*Ge)(*Si)(*SiCl)GeCl, bond to *SiCl (a dimer bond)", "note": "No saddle was found. Its own record lists a doubt. Its path was found by leading the etchant in along one line, and a free one may react elsewhere first.", "r²SCAN+rVV10": 0.0}, {"member": "1, (*Ge)(*Si)GeCl₂, bond to *Ge (a back bond)", "note": "The etchant first binds elsewhere (Si51–H83), so the path includes its moves there and back. Its layer is crowded, and the value includes that strain or its relief. In r²SCAN+rVV10 a rough line to a product, with no converged saddle, rose by 0.07 eV, before any desorption."}, {"member": "1, (*Ge)(*Si)GeCl₂, bond to *Si (a back bond)", "note": "Its own record lists a doubt. Its layer is crowded, and the value includes that strain or its relief. Its path was found by leading the etchant in along one line, and a free one may react elsewhere first.", "r²SCAN+rVV10": 0.06, "HSE06-D3(BJ)": 0.12, "rev-vdW-DF2": 0.06, "RPBE": 0.29, "ωB97M-V on a cluster": 0.19}, {"member": "2, (*Si)GeCl₃, bond to *Si (a back bond)", "note": "No path was found. A search for the etchant's first reaction there has a record of its own. Earlier steps left its group in a pit, and the value includes the relief of any strain there. Its layer is crowded, and the value includes that strain or its relief."}]}, {"quantity": "the reaction energy, in eV", "methods_and_checks": [{"for": ["0, (*Ge)(*Si)(*SiCl)GeCl, bond to *Ge (a back bond)", "0, (*Ge)(*Si)(*SiCl)GeCl, bond to *SiCl (a dimer bond)", "1, (*Ge)(*Si)GeCl₂, bond to *Ge (a back bond)", "1, (*Ge)(*Si)GeCl₂, bond to *Si (a back bond)"], "about": "Plane-wave PAW DFT on slabs in VASP 6.6.1, with no zero-point terms. A learned potential proposed the structures, r²SCAN+rVV10 converged them, and any other method is a single point on those. For five abstractions of H from silanes and germane by H or Br atoms in the gas, whose measured activation energies are 0.03 to 0.22 eV, r²SCAN+rVV10 and HSE06-D3(BJ) gave no barrier, and CCSD(T) on r²SCAN+rVV10's paths was 67% too low, so all missed our mark. The highest step of one atom's removal didn't predict the measured activation energies of eight whole etches of Si and SiO₂, and missed our mark. Three of those, all by halogens or their atoms, had a stage for which no path to a stable product was found, and the other five were off by 0.8 eV on average (about 80%). These checks, and any counts of repeated searches, are from calculations in our DFT code, another code. The quickest 26 of 28 steps that were searched afresh in both codes had the same sort of outcome, though in one a search found only a part of the path. Their r²SCAN+rVV10 barriers and other energies differed by a mean 0.018 eV (under 2%), and by at most 0.05 eV but for two reaction energies (0.13 and 0.28 eV), whose searches probably found different products. The other 2 weren't compared. RPBE has no dispersion term, so can put a state that dispersion binds, as it does a large adsorbed molecule, far too high. The methods' agreement is therefore also counted without it. A value “on a cluster” is a hybrid's on the slab, corrected to the named method on a cluster that is cut from it, and so isn't independent of that hybrid's."}, {"for": ["0, (*Ge)(*Si)(*SiCl)GeCl, bond to *Si (a back bond)", "2, (*Si)GeCl₃, bond to *Si (a back bond)"], "about": "Plane-wave PAW DFT on slabs in VASP 6.6.1, with no zero-point terms. A learned potential proposed the structures, r²SCAN+rVV10 converged them, and any other method is a single point on those. For five abstractions of H from silanes and germane by H or Br atoms in the gas, whose measured activation energies are 0.03 to 0.22 eV, r²SCAN+rVV10 and HSE06-D3(BJ) gave no barrier, and CCSD(T) on r²SCAN+rVV10's paths was 67% too low, so all missed our mark. The highest step of one atom's removal didn't predict the measured activation energies of eight whole etches of Si and SiO₂, and missed our mark. Three of those, all by halogens or their atoms, had a stage for which no path to a stable product was found, and the other five were off by 0.8 eV on average (about 80%). These checks, and any counts of repeated searches, are from calculations in our DFT code, another code. The quickest 26 of 28 steps that were searched afresh in both codes had the same sort of outcome, though in one a search found only a part of the path. Their r²SCAN+rVV10 barriers and other energies differed by a mean 0.018 eV (under 2%), and by at most 0.05 eV but for two reaction energies (0.13 and 0.28 eV), whose searches probably found different products. The other 2 weren't compared. RPBE has no dispersion term, so can put a state that dispersion binds, as it does a large adsorbed molecule, far too high. The methods' agreement is therefore also counted without it."}], "members": [{"member": "0, (*Ge)(*Si)(*SiCl)GeCl, bond to *Ge (a back bond)", "note": "Its own record lists a doubt.", "r²SCAN+rVV10": -0.89, "HSE06-D3(BJ)": -0.79, "rev-vdW-DF2": -1.02, "RPBE": -0.65, "ωB97M-V on a cluster": -0.89}, {"member": "0, (*Ge)(*Si)(*SiCl)GeCl, bond to *Si (a back bond)", "note": "Other bonds changed too, so its value isn't this step's. A search for the etchant's first reaction there has a record of its own."}, {"member": "0, (*Ge)(*Si)(*SiCl)GeCl, bond to *SiCl (a dimer bond)", "note": "Its own record lists a doubt.", "r²SCAN+rVV10": -1.24, "HSE06-D3(BJ)": -1.18, "rev-vdW-DF2": -1.31, "RPBE": -0.92, "ωB97M-V on a cluster": -1.23}, {"member": "1, (*Ge)(*Si)GeCl₂, bond to *Ge (a back bond)", "note": "Its own record lists a doubt. Its layer is crowded, and the value includes that strain or its relief. It's to the lowest product found. The path's own is -1.85 eV in r²SCAN+rVV10.", "r²SCAN+rVV10": -1.95, "HSE06-D3(BJ)": -1.87, "rev-vdW-DF2": -1.94, "RPBE": -1.62}, {"member": "1, (*Ge)(*Si)GeCl₂, bond to *Si (a back bond)", "note": "Its own record lists a doubt. Its layer is crowded, and the value includes that strain or its relief. It's to the lowest product found. The path's own is -1.45 eV in r²SCAN+rVV10.", "r²SCAN+rVV10": -2.05, "HSE06-D3(BJ)": -1.96, "rev-vdW-DF2": -2.0, "RPBE": -1.86}, {"member": "2, (*Si)GeCl₃, bond to *Si (a back bond)", "note": "Its own record lists a doubt. A search for the etchant's first reaction there has a record of its own. Earlier steps left its group in a pit, and the value includes the relief of any strain there. Its layer is crowded, and the value includes that strain or its relief. It's to the lowest product found.", "r²SCAN+rVV10": -3.26, "HSE06-D3(BJ)": -3.11, "rev-vdW-DF2": -3.19, "RPBE": -5.09}], "agreement": {"margin": 0.03, "all methods but RPBE and ωB97M-V on a cluster": {"on_each_member's_sign": {"agree": 5, "disagree": 0}, "on_each_pair's_order": {"agree": 10, "disagree": 0}}, "all methods": {"on_each_member's_sign": {"agree": 5, "disagree": 0}, "on_each_pair's_order": {"agree": 10, "disagree": 0}}, "HSE06-D3(BJ) against r²SCAN+rVV10": {"on_each_member's_sign": {"agree": 5, "disagree": 0}, "on_each_pair's_order": {"agree": 10, "disagree": 0}, "mean_difference": 0.096, "mean_absolute_difference_as_percent_of_the_mean_size": 5.1, "mean_absolute_difference_in_changes_between_members_as_percent_of_their_mean_size": 3.6}, "rev-vdW-DF2 against r²SCAN+rVV10": {"on_each_member's_sign": {"agree": 5, "disagree": 0}, "on_each_pair's_order": {"agree": 10, "disagree": 0}, "mean_difference": -0.014, "mean_absolute_difference_as_percent_of_the_mean_size": 3.5, "mean_absolute_difference_in_changes_between_members_as_percent_of_their_mean_size": 9.4}, "RPBE against r²SCAN+rVV10": {"on_each_member's_sign": {"agree": 5, "disagree": 0}, "on_each_pair's_order": {"agree": 10, "disagree": 0}, "mean_difference": -0.15, "mean_absolute_difference_as_percent_of_the_mean_size": 31.0, "mean_absolute_difference_in_changes_between_members_as_percent_of_their_mean_size": 80.2}, "ωB97M-V on a cluster against r²SCAN+rVV10": {"on_each_member's_sign": {"agree": 2, "disagree": 0}, "on_each_pair's_order": {"agree": 1, "disagree": 0}, "mean_difference": 0.005, "mean_absolute_difference_as_percent_of_the_mean_size": 0.5, "mean_absolute_difference_in_changes_between_members_as_percent_of_their_mean_size": 2.9}}}, {"quantity": "the adsorption energy, in eV", "methods_and_checks": [{"for": ["1, (*Ge)(*Si)GeCl₂, bond to *Ge (a back bond)", "1, (*Ge)(*Si)GeCl₂, bond to *Si (a back bond)"], "about": "Plane-wave PAW DFT on slabs in VASP 6.6.1, with no zero-point terms. A learned potential proposed the structures, r²SCAN+rVV10 converged them, and any other method is a single point on those. For five abstractions of H from silanes and germane by H or Br atoms in the gas, whose measured activation energies are 0.03 to 0.22 eV, r²SCAN+rVV10 and HSE06-D3(BJ) gave no barrier, and CCSD(T) on r²SCAN+rVV10's paths was 67% too low, so all missed our mark. The highest step of one atom's removal didn't predict the measured activation energies of eight whole etches of Si and SiO₂, and missed our mark. Three of those, all by halogens or their atoms, had a stage for which no path to a stable product was found, and the other five were off by 0.8 eV on average (about 80%). These checks, and any counts of repeated searches, are from calculations in our DFT code, another code. The quickest 26 of 28 steps that were searched afresh in both codes had the same sort of outcome, though in one a search found only a part of the path. Their r²SCAN+rVV10 barriers and other energies differed by a mean 0.018 eV (under 2%), and by at most 0.05 eV but for two reaction energies (0.13 and 0.28 eV), whose searches probably found different products. The other 2 weren't compared. RPBE has no dispersion term, so can put a state that dispersion binds, as it does a large adsorbed molecule, far too high. The methods' agreement is therefore also counted without it. A value “on a cluster” is a hybrid's on the slab, corrected to the named method on a cluster that is cut from it, and so isn't independent of that hybrid's."}, {"for": ["2, (*Si)GeCl₃, bond to *Si (a back bond)"], "about": "Plane-wave PAW DFT on slabs in VASP 6.6.1, with no zero-point terms. A learned potential proposed the structures, r²SCAN+rVV10 converged them, and any other method is a single point on those. For five abstractions of H from silanes and germane by H or Br atoms in the gas, whose measured activation energies are 0.03 to 0.22 eV, r²SCAN+rVV10 and HSE06-D3(BJ) gave no barrier, and CCSD(T) on r²SCAN+rVV10's paths was 67% too low, so all missed our mark. The highest step of one atom's removal didn't predict the measured activation energies of eight whole etches of Si and SiO₂, and missed our mark. Three of those, all by halogens or their atoms, had a stage for which no path to a stable product was found, and the other five were off by 0.8 eV on average (about 80%). These checks, and any counts of repeated searches, are from calculations in our DFT code, another code. The quickest 26 of 28 steps that were searched afresh in both codes had the same sort of outcome, though in one a search found only a part of the path. Their r²SCAN+rVV10 barriers and other energies differed by a mean 0.018 eV (under 2%), and by at most 0.05 eV but for two reaction energies (0.13 and 0.28 eV), whose searches probably found different products. The other 2 weren't compared. RPBE has no dispersion term, so can put a state that dispersion binds, as it does a large adsorbed molecule, far too high. The methods' agreement is therefore also counted without it."}], "members": [{"member": "1, (*Ge)(*Si)GeCl₂, bond to *Ge (a back bond)", "note": "Its own record lists a doubt. Its layer is crowded, and the value includes that strain or its relief.", "r²SCAN+rVV10": -0.06, "HSE06-D3(BJ)": -0.03, "rev-vdW-DF2": -0.07, "RPBE": 0.07, "ωB97M-V on a cluster": 0.0}, {"member": "1, (*Ge)(*Si)GeCl₂, bond to *Si (a back bond)", "note": "Its own record lists a doubt. Its layer is crowded, and the value includes that strain or its relief.", "r²SCAN+rVV10": -0.06, "HSE06-D3(BJ)": -0.02, "rev-vdW-DF2": -0.07, "RPBE": 0.07, "ωB97M-V on a cluster": 0.02}, {"member": "2, (*Si)GeCl₃, bond to *Si (a back bond)", "note": "Its own record lists a doubt. A search for the etchant's first reaction there has a record of its own. Earlier steps left its group in a pit, and the value includes the relief of any strain there. Its layer is crowded, and the value includes that strain or its relief.", "r²SCAN+rVV10": -0.04, "HSE06-D3(BJ)": -0.02, "rev-vdW-DF2": -0.04, "RPBE": 0.03}], "agreement": {"margin": 0.03, "all methods but RPBE and ωB97M-V on a cluster": {"on_each_member's_sign": {"agree": 0, "disagree": 0, "too_close_to_tell": 3}, "on_each_pair's_order": {"agree": 0, "disagree": 0, "too_close_to_tell": 3}}, "all methods": {"on_each_member's_sign": {"agree": 0, "disagree": 2, "too_close_to_tell": 1}, "on_each_pair's_order": {"agree": 0, "disagree": 0, "too_close_to_tell": 3}}, "HSE06-D3(BJ) against r²SCAN+rVV10": {"on_each_member's_sign": {"agree": 0, "disagree": 0, "too_close_to_tell": 3}, "on_each_pair's_order": {"agree": 0, "disagree": 0, "too_close_to_tell": 3}, "mean_difference": 0.03, "mean_absolute_difference_as_percent_of_the_mean_size": 56.2, "mean_absolute_difference_in_changes_between_members_as_percent_of_their_mean_size": null}, "rev-vdW-DF2 against r²SCAN+rVV10": {"on_each_member's_sign": {"agree": 3, "disagree": 0}, "on_each_pair's_order": {"agree": 0, "disagree": 0, "too_close_to_tell": 3}, "mean_difference": -0.00667, "mean_absolute_difference_as_percent_of_the_mean_size": 12.5, "mean_absolute_difference_in_changes_between_members_as_percent_of_their_mean_size": null}, "RPBE against r²SCAN+rVV10": {"on_each_member's_sign": {"agree": 0, "disagree": 2, "too_close_to_tell": 1}, "on_each_pair's_order": {"agree": 0, "disagree": 0, "too_close_to_tell": 3}, "mean_difference": 0.11, "mean_absolute_difference_as_percent_of_the_mean_size": 206.2, "mean_absolute_difference_in_changes_between_members_as_percent_of_their_mean_size": null}, "ωB97M-V on a cluster against r²SCAN+rVV10": {"on_each_member's_sign": {"agree": 0, "disagree": 0, "too_close_to_tell": 2}, "on_each_pair's_order": {"agree": 0, "disagree": 0, "too_close_to_tell": 1}, "mean_difference": 0.07, "mean_absolute_difference_as_percent_of_the_mean_size": 116.7, "mean_absolute_difference_in_changes_between_members_as_percent_of_their_mean_size": null}}}]}